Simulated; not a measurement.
{"material": "amorphous Ti₈₅Te₁₅ oxide", "nominal_atomic_percent": {"O": 66.67, "Te": 5.0, "Ti": 28.33}, "how_its_cells_were_made": "The learned potential PET-MAD-S 1.6 cooled 6 melts of about 99 atoms (starting temperature 2900 to 3100 K) at 63 to 67 K/ps, with its pressure corrected to DFT's, to 45% of their starting temperature, and then to 300 K in a few ps. VASP, in r²SCAN+rVV10 without spin, then relaxed each glass's atoms and volume at 0 K. Springs kept the hot anions from pairing. So fast a quench leaves more disorder than a real glass has, and the composition may really crystallise or unmix.", "cell": "Number 3 of 6. One cell's values scatter about the glass's.", "atoms_in_the_cell": {"O": 66, "Te": 5, "Ti": 28}, "structure": {"method": "A learned potential's quench, last relaxed in r²SCAN+rVV10 by our DFT code.", "cubic_cell_side_angstrom": 10.639, "positions_angstrom": {"O": [[2.64, 9.6, 0.76], [4.44, 6.24, 4.64], [2.56, 1.48, 1.97], [9.87, 7.56, 5.21], [1.79, 0.63, 10.05], [10.17, 10.48, 0.44], [1.56, 9.79, 2.85], [8.96, 6.83, 9.61], [8.96, 8.54, 1.34], [2.98, 6.88, 0.44], [8.15, 6.1, 1.83], [4.91, 8.71, 10.3], [8.37, 2.65, 7.16], [10.2, 0.76, 8.04], [3.31, 3.16, 6.42], [1.83, 5.29, 5.2], [6.16, 4.57, 3.4], [4.64, 0.52, 5.93], [5.99, 2.99, 1.35], [0.08, 8.49, 7.91], [5.62, 2.43, 7.59], [8.32, 9.08, 6.61], [10.19, 4.96, 0.27], [4.8, 8.23, 6.42], [10.34, 0.81, 2.66], [1.27, 3.16, 8.46], [6.87, 6.97, 4.83], [1.76, 8.76, 5.85], [5.93, 7.98, 2.43], [3.86, 9.43, 4.38], [1.25, 6.16, 9.09], [2.26, 1.28, 4.58], [8.06, 4.46, 5.08], [7.01, 10.04, 1.13], [2.81, 8.27, 8.09], [9.17, 9.38, 3.68], [7.36, 0.99, 3.05], [2.32, 0.32, 7.19], [0.64, 2.47, 0.83], [7.12, 5.1, 8.52], [8.39, 1.45, 0.82], [4.48, 10.04, 8.24], [0.81, 3.09, 3.52], [0.11, 10.5, 5.4], [1.28, 7.36, 3.48], [9.57, 2.67, 9.53], [4.86, 0.68, 0.32], [6.72, 7.88, 8.4], [9.82, 4.69, 7.8], [7.9, 4.03, 0.07], [2.62, 3.98, 0.26], [1.7, 5.25, 2.18], [6.43, 2.2, 5.06], [0.53, 2.69, 6.0], [8.59, 9.61, 9.34], [4.86, 0.79, 2.93], [3.22, 3.91, 3.58], [3.58, 7.44, 2.83], [9.1, 1.83, 4.8], [5.83, 5.64, 0.42], [7.32, 1.12, 9.14], [4.56, 6.21, 8.6], [8.56, 3.54, 2.43], [3.6, 1.84, 9.08], [0.63, 7.3, 0.96], [6.53, 9.44, 4.54]], "Te": [[1.42, 7.13, 7.49], [7.09, 1.32, 7.26], [6.26, 5.18, 5.2], [5.48, 4.78, 9.4], [6.49, 8.26, 0.67]], "Ti": [[4.96, 8.07, 8.34], [6.99, 4.68, 1.67], [2.71, 5.9, 3.71], [8.85, 10.34, 1.98], [0.64, 10.25, 7.12], [0.13, 1.47, 4.34], [6.22, 1.28, 1.44], [9.05, 0.82, 9.73], [3.03, 0.29, 3.38], [2.02, 2.52, 9.85], [3.53, 9.54, 6.37], [1.68, 5.74, 0.19], [10.21, 2.9, 7.6], [9.47, 6.9, 0.82], [8.55, 8.29, 8.29], [2.06, 3.42, 2.17], [5.94, 0.53, 4.36], [0.41, 8.64, 4.4], [7.89, 2.89, 4.1], [8.19, 8.41, 4.96], [2.04, 3.49, 5.14], [3.7, 10.51, 9.96], [5.05, 7.96, 4.08], [2.22, 8.07, 1.72], [9.45, 3.16, 0.84], [1.14, 0.37, 1.19], [8.86, 4.94, 9.3], [3.9, 1.71, 7.25]]}}, "density": {"method": "The volume that VASP's r²SCAN+rVV10 gave after the learned potential's quench.", "known_error": "It was 4% from the measured density (root mean square) in 45 oxide glasses and dense films.", "g_per_cm3": 4.18}, "thermal_conductivity": {"method": "Calculated by the harmonic theory of Allen and Feldman, in r²SCAN+rVV10 without spin, by our plane-wave PAW DFT code. That relaxed the cell's atoms again at its volume, to 0.003 eV/Å, and found its force constants by perturbation theory, at 500 eV and Γ. They were interpolated to 4×4×4 wavevectors, with the long-ranged forces of the Born charges. A mode's diffusivity sums its couplings to the others by the heat flux, and we gave that sum's delta function a Gaussian's standard deviation of 1.2 meV, which is four spacings of the lower half of the modes. The modes have Bose–Einstein statistics, and the structure is frozen at every temperature. Anharmonicity, the long free paths of sound waves, any electrons' heat and a film's interfaces are left out.", "known_error": "It usually reads low, and it failed its check on films. For about 55 bulk oxide glasses at room temperature, it gave a median 0.8 of the measured value, and 0.65 to 1.1 for eight in ten. About a quarter of those were measured as diffusivities, which we multiplied by our own heat capacities. For 19 oxide and nitride films the median was 0.8 too, but that range was 0.5 to 1.6, and it predicted the changes between one laboratory's films no better than assuming none. In–Zn and In–Ga–Zn oxides read 0.45 to 0.75, and no oxide of Hf or Zr could be checked. Other temperatures are nearly unchecked, and the cold values can be much lower still, as Si₃N₄'s was at 100 K.", "at_300_k_w_per_m_k": 0.992, "along_x_y_and_z_at_300_k_w_per_m_k": [0.956, 1.01, 1.01], "by_temperature_w_per_m_k": {"100 K": 0.442, "150 K": 0.65, "200 K": 0.802, "250 K": 0.912, "300 K": 0.992, "400 K": 1.09, "500 K": 1.15, "600 K": 1.19}}, "dielectric_response": {"method": "Perturbation theory in r²SCAN+rVV10 by our DFT code, on a shifted 2×2×2 mesh, with the ions' part from the harmonic modes at Γ. One soft mode can dominate that part in a cell.", "known_error": "These weren't themselves checked against measurements. In 356 oxide cells both constants were a median 2% above those of a method in VASP, whose static constant erred by about 25% against measured oxides. That one was 1.6 to 1.8 times too high for five of nine films with much La or Zr, and only 0.4 to 0.6 of the four highest measured constants, those of Nb₂O₅, SrTa₂O₆, LaLuO₃ and a bismuth borate.", "electronic_dielectric_constant": 5.33, "static_dielectric_constant": 26.8, "mean_born_charges_e": {"O": -2.55, "Te": 4.41, "Ti": 5.22}}, "run_times": ["r²SCAN+rVV10 relaxation, perturbation theory with a field and Allen–Feldman sums in our DFT code (99 atoms): 509 s on 16 vCPUs (AMD EPYC)."]}